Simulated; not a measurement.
{"formula": "CaGd2S2F4", "space_group": "I4/mmm", "property": "electric field gradients and quadrupole couplings", "method": {"name": "r²SCAN", "program": "dft", "known_error": "In our tests on 74 crystals, none a known magnet or with a U, 83 quadrupole couplings lay typically 10% from the measured ones, but small ones can be far off, and in four salts with nearly degenerate d orbitals Fe's Mössbauer splittings were mostly 1.6 to 3 times too large."}, "notes": ["The gradients are for atoms at rest. Vzz is the tensor's principal value of largest size. A coupling is the size of eQVzz/h, for the isotope's tabulated quadrupole moment Q (Stone, IAEA, INDC(NDS)-0833, 2021).", "Spin–orbit coupling is left out, which can move the gradients at and beside Gd. In our tests it moved some heavy elements' by next to nothing, and Bi's in Bi₂Se₃ by over half.", "The gradient at Gd is less sure than the known error says: in our tests on three metals, Gd's was 0.4 to 1.6 times the measured one.", "The gradients are those of the magnetic state, whose order, uneven filling of the orbitals or slight distortion can give a site a gradient or an asymmetry that the structure's symmetry forbids. Where it makes a site's atoms differ, the largest is given. An NQR line leaves out the hyperfine field of that order, which would split it.", "The remaining notes are on the crystal's structure and ground state.", "The gap in r²SCAN is typically 20 to 30% too narrow, by our tests.", "r²SCAN can choose the wrong magnetic order, or give one to a crystal that really has none."], "values": {"sites": {"Ca": {"Vzz_1e21_V_per_m2": -0.28, "asymmetry": 0.0, "isotope": "43Ca", "quadrupole_coupling_size_MHz": 0.275, "highest_NQR_line_MHz": 0.059}, "Gd": {"Vzz_1e21_V_per_m2": 3.9, "asymmetry": 0.01, "isotope": "155Gd", "quadrupole_coupling_size_MHz": 120, "highest_NQR_line_MHz": 59.8}, "S": {"Vzz_1e21_V_per_m2": -2.69, "asymmetry": 0.0, "Vzz_axis": "along c (towards a neighbouring Gd)", "isotope": "33S", "quadrupole_coupling_size_MHz": 4.52, "highest_NQR_line_MHz": 2.26}, "F": {"Vzz_1e21_V_per_m2": -2.25, "asymmetry": 0.26}}}, "structure": {"cell": {"a": 3.839, "c": 19.141}, "sites": [["Ca", "2a", 0, 0, 0], ["Gd", "4e", 0, 0, 0.3471], ["S", "4e", 0, 0, 0.1975], ["F", "8g", 0, 0.5, 0.0703]], "relaxed_in": "r²SCAN", "starting_structure": "a calculated one, made by putting other elements into a structure from the Materials Project or the Crystallography Open Database and relaxing it with the learned potential PET-OMat"}, "ground_state": {"method": "r²SCAN", "program": "dft", "energy_above_hull_meV_per_atom": 0, "magnetic_order": "antiferromagnetic"}, "notes_on_the_results": {"notes": ["By Löwdin's projections, S's p orbital along the axis of Vzz holds 1.63 electrons, and the two across it 1.57 each on average. These counts move charge from anions to cations, so they compare only between sites with like neighbours, and to about 0.03 electron. In our tests an imbalance of under 0.2 electron followed the gradient poorly."]}, "run_times": {"this_property": ["r²SCAN single point with electric field gradients (18 atoms, 196 k-points, spin-polarised): 43 s on 16 vCPUs (Intel Xeon).", "r²SCAN single point (18 atoms, 196 k-points, spin-polarised): 36 s on 16 vCPUs (Intel Xeon).", "Together these used 21 vCPU-minutes."]}}